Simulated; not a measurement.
{"formula": "Mn2SiS4", "space_group": "Pnma", "property": "electric field gradients and quadrupole couplings", "method": {"name": "r²SCAN", "program": "dft", "known_error": "In our tests on 74 crystals, none a known magnet or with a U, 83 quadrupole couplings lay typically 10% from the measured ones, but small ones can be far off, and in four salts with nearly degenerate d orbitals Fe's Mössbauer splittings were mostly 1.6 to 3 times too large."}, "notes": ["The gradients are for atoms at rest. Vzz is the tensor's principal value of largest size. A coupling is the size of eQVzz/h, for the isotope's tabulated quadrupole moment Q (Stone, IAEA, INDC(NDS)-0833, 2021). A site's number counts its element's sites in the structure's order.", "The gradients are those of the magnetic state, whose order, uneven filling of the orbitals or slight distortion can give a site a gradient or an asymmetry that the structure's symmetry forbids. Where it makes a site's atoms differ, the largest is given. An NQR line leaves out the hyperfine field of that order, which would split it.", "The remaining notes are on the crystal's structure and ground state.", "r²SCAN can choose the wrong magnetic order, or give one to a crystal that really has none."], "caution": "The crystal's structure or ground state is in some doubt; see the notes after the results.", "structure": {"cell": {"a": 12.618, "b": 7.379, "c": 5.921}, "sites": [["Mn", "4a", 0, 0, 0], ["Mn", "4c", 0.2293, 0.25, 0.4904], ["Si", "4c", 0.4102, 0.25, 0.9074], ["S", "4c", 0.0663, 0.25, 0.7373], ["S", "4c", 0.4075, 0.25, 0.2629], ["S", "8d", 0.1669, 0.5225, 0.2538]], "relaxed_in": "r²SCAN", "starting_structure": "a measured one from the Crystallography Open Database"}, "values": {"sites": {"Mn1": {"Vzz_1e21_V_per_m2": -1.29, "asymmetry": 0.75, "Vzz_axis": "at 20° to its shortest bond (to S)", "isotope": "55Mn", "quadrupole_coupling_size_MHz": 10.3, "highest_NQR_line_MHz": 2.84}, "Mn2": {"Vzz_1e21_V_per_m2": 1.32, "asymmetry": 0.29, "Vzz_axis": "at 78° to its shortest bond (to S)", "isotope": "55Mn", "quadrupole_coupling_size_MHz": 10.5, "highest_NQR_line_MHz": 3.11}, "Si": {"Vzz_1e21_V_per_m2": -0.88, "asymmetry": 0.39}, "S1": {"Vzz_1e21_V_per_m2": 9.0, "asymmetry": 0.51, "isotope": "33S", "quadrupole_coupling_size_MHz": 15.1, "highest_NQR_line_MHz": 7.87}, "S2": {"Vzz_1e21_V_per_m2": 11.3, "asymmetry": 0.18, "isotope": "33S", "quadrupole_coupling_size_MHz": 18.9, "highest_NQR_line_MHz": 9.52}, "S3": {"Vzz_1e21_V_per_m2": 9.11, "asymmetry": 0.29, "isotope": "33S", "quadrupole_coupling_size_MHz": 15.3, "highest_NQR_line_MHz": 7.75}}}, "ground_state": {"method": "r²SCAN", "program": "dft", "energy_above_hull_meV_per_atom": 0, "magnetic_order": "antiferromagnetic"}, "notes_on_the_results": {"notes": ["By Löwdin's projections, Mn1's d orbitals hold 5.34 electrons, and dxy + dx²−y² − (dxz + dyz)/2 − dz² is −0.02, with z along the axis of Vzz; Mn2's d orbitals hold 5.33 electrons, and dxy + dx²−y² − (dxz + dyz)/2 − dz² is +0.02, with z along the axis of Vzz. These counts move charge from anions to cations, so they compare only between sites with like neighbours, and to about 0.03 electron. A positive imbalance makes Vzz more positive, but uneven p orbitals, which aren't counted, often outweigh it.", "The remaining notes are on the crystal's structure and ground state.", "Without a U, the gap in r²SCAN of a compound with moments on an open d shell can be several times too narrow."]}, "run_times": {"this_property": ["r²SCAN single point with electric field gradients (28 atoms, 105 k-points, spin-polarised): 46 s on 16 vCPUs (AMD EPYC).", "r²SCAN single point (28 atoms, 105 k-points, spin-polarised): 69 s on 16 vCPUs (AMD EPYC).", "Together these used 31 vCPU-minutes."]}}